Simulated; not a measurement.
{"formula": "Ti9InAl2", "space_group": "P4/mmm", "property": "a calculation that gave no result", "of": {"calculation": "the spins' linear response", "settings": {"transition": "Néel", "functional": "r2SCAN"}}, "method": {"name": "the spins' linear response, for the crystal as relaxed in r²SCAN", "program": "dft"}, "notes": ["The remaining notes are on the crystal's structure and ground state.", "r²SCAN can give a metal moments that are too large, or that the real one lacks, and can choose the wrong order."], "caution": "The crystal's structure or ground state is in some doubt; see the notes after the results.", "structure": {"cell": {"a": 4.1, "c": 12.221}, "sites": [["Ti", "1a", 0, 0, 0], ["Ti", "2e", 0, 0.5, 0.5], ["Ti", "2g", 0, 0, 0.3366], ["Ti", "4i", 0, 0.5, 0.1749], ["In", "1c", 0.5, 0.5, 0], ["Al", "2h", 0.5, 0.5, 0.336]], "relaxed_in": "r²SCAN", "starting_structure": "a calculated one from the Alexandria database"}, "ground_state": {"method": "r²SCAN", "program": "dft", "energy_above_hull_meV_per_atom": 29, "magnetic_order": "antiferromagnetic", "kind_of_order_is_decided_in_this_method": false}, "notes_on_the_results": {"notes": ["The calculation in r²SCAN gave no ordering temperature. The response couldn't be completed, as happens where a moment dies on the finer mesh or the state is unstable, so there are no values.", "The remaining notes are on the crystal's structure and ground state.", "The magnetic order is undecided, since the lowest states are too close to rank with confidence."]}, "run_times": {"this_calculation": ["r²SCAN single point (12 atoms, 100 k-points, spin-polarised, light settings): 18 s on 4 vCPUs (AMD EPYC).", "r²SCAN single point with exchange couplings, stopped by an error (12 atoms, 432 k-points, spin-polarised): 5.6 min on 16 vCPUs (AMD EPYC).", "Together these used 91 vCPU-minutes."]}}